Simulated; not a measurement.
{"material": "amorphous Hf₀.₇Ga₀.₃O₁.₈₅ on InGaP₂", "family": "amorphous insulators on silicon, germanium and other cubic channels", "design": {"channel": "InGaP2", "host": "Hf", "guest": "Ga", "share": 0.3, "nitrogen": 0}, "what": "one periodic stack of amorphous Hf₀.₇Ga₀.₃O₁.₈₅ and InGaP₂(001), with two interfaces", "formula": "Ga38Hf33In24O99P40", "method": "A stack is periodic, with two abrupt interfaces on InGaP₂(001), and has no native oxide, interlayer, hydrogen or fixed charge. Both of the channel's faces end in Ga and In. The insulator has just enough extra anions to take the electrons of the faces' cut bonds. The channel is an unstrained, ordered cell of eight atoms, and not a random alloy. The insulator was melted and quenched between the faces by the learned potential PET-MAD, with every mass set to 25 u, under restraints that keep the channel whole, its back bonds free of anions, the anions apart and the film unpolarised. Then r²SCAN relaxed it for up to about eight steps at one k-point, with the channel's inner planes held, and lined up the two sides by the potentials at their atoms. The insulator's edges are medians over 6 cells of the glass alone, which PET-MAD quenched and r²SCAN relaxed. They are from PBE0 with 1/ε∞ of exact exchange, in one snapshot of PET-MAD's zero-point and 300 K vibrations. The channel's edges are HSE06's at r²SCAN's lattice, with the valence edge raised as spin–orbit coupling raises r²SCAN's. The code is our DFT code, but for the channel's lattice and spin–orbit shift and the glass's ε∞, which are VASP's.", "check_against_measurements": {"summary": "This method failed its check, against internal photoemission from one group on 12 channels and photoemission from seven groups on silicon. Between channels, a change in the insulator's conduction edge over the channel's valence edge was 0.68 eV off (root mean square), where 0.5 was allowed and predicting no change gives 0.70. A change of insulator was 0.69 eV off for electrons, against 0.64, and 0.87 for holes, against 0.92. Without silica, both were about twice as far off as predicting no change. Against internal photoemission, the conduction edges of insulators other than silica lay 0.5 eV too low on silicon, on average, and 0.5 eV too high on germanium. Barriers for holes were 0.7 eV too high on average, and Al₂O₃'s and HfO₂'s on silicon 0.9 to 2.3 eV too high. Nine of the alloy channels weren't compared, SiGe among them. The channel's gap, which the barrier for electrons subtracts, is unchecked, as are the density, the permittivity and the bonds.", "properties": {}}, "caveats": ["The potential feels no long-range field, and it sets where the ions near the interface end up, and so the interface's dipole. Melting eight pairs again in r²SCAN moved their mean barriers by up to 0.7 eV, and the standard errors leave that out.", "A stack has a gap if r²SCAN gives it over 0.3 eV at its one k-point. The others are averaged in, and the mean is unsound if they are the majority.", "By our own rule, a cell is partly crystallised if its cations' strongest Bragg peak is over half a perfect crystal's. Glassy ones have 0.15 to 0.4 of it, and some lie between.", "The hybrid's gaps of these glasses can miss those of real films by about 2 eV either way. Silica's is 9.9 eV against a measured 8.9 (Afanas'ev and Stesmans, 2000)."], "this_stack": {"electron_barrier_ev": 1.33, "hole_barrier_ev": 2.896, "r2scan_gap_at_one_k_point_ev": 1.852}, "mean_of_all_stacks": {"electron_barrier_ev": 1.644, "hole_barrier_ev": 2.582, "percent_with_a_gap": 100.0}, "partly_crystallised": false, "strongest_bragg_peak_of_the_cations": 0.161, "mean_atom_of_the_channel_faces": {"bonds_to_insulator_anions": 2.438, "bonds_to_insulator_cations": 0.062, "bonds_along_the_face": 0.0, "share_with_under_four_bonds": 0.0}, "largest_force_left_ev_angstrom": 0.112, "quench_ps": 13.8, "structure_from_learned_potential": {"lattice_angstrom": [[11.355, 0.0, 0.0], [0.0, 11.355, 0.0], [0.0, 0.0, 31.471]], "sites_fractional": [["Ga", 0.0448, 0.0192, 0.4567], ["In", 0.2854, 0.2469, 0.4551], ["Ga", 0.0057, 0.4895, 0.4407], ["In", 0.2372, 0.7293, 0.452], ["Ga", 0.5147, 0.9932, 0.4452], ["In", 0.7302, 0.2173, 0.4545], ["Ga", 0.4814, 0.4775, 0.4489], ["In", 0.7146, 0.712, 0.4635], ["P", 0.125, 0.3549, 0.4065], ["P", 0.3966, 0.1219, 0.4029], ["P", 0.1155, 0.8714, 0.408], ["P", 0.384, 0.623, 0.4061], ["P", 0.6169, 0.3645, 0.4075], ["P", 0.8987, 0.1268, 0.4121], ["P", 0.6268, 0.8576, 0.4071], ["P", 0.8753, 0.6262, 0.4094], ["Ga", 0.9989, 0.2478, 0.3612], ["In", 0.2501, 0.9982, 0.3619], ["Ga", 0.9947, 0.7514, 0.3624], ["In", 0.2478, 0.4965, 0.3615], ["Ga", 0.5023, 0.2508, 0.3595], ["In", 0.758, 0.9997, 0.364], ["Ga", 0.4997, 0.7489, 0.3612], ["In", 0.7471, 0.4968, 0.362], ["P", 0.1144, 0.125, 0.3157], ["P", 0.3856, 0.375, 0.3157], ["P", 0.1144, 0.625, 0.3157], ["P", 0.3856, 0.875, 0.3157], ["P", 0.6144, 0.125, 0.3157], ["P", 0.8856, 0.375, 0.3157], ["P", 0.6144, 0.625, 0.3157], ["P", 0.8856, 0.875, 0.3157], ["Ga", 0.0, 0.0, 0.2706], ["In", 0.25, 0.25, 0.2706], ["Ga", 0.0, 0.5, 0.2706], ["In", 0.25, 0.75, 0.2706], ["Ga", 0.5, 0.0, 0.2706], ["In", 0.75, 0.25, 0.2706], ["Ga", 0.5, 0.5, 0.2706], ["In", 0.75, 0.75, 0.2706], ["P", 0.1144, 0.375, 0.2255], ["P", 0.3856, 0.125, 0.2255], ["P", 0.1144, 0.875, 0.2255], ["P", 0.3856, 0.625, 0.2255], ["P", 0.6144, 0.375, 0.2255], ["P", 0.8856, 0.125, 0.2255], ["P", 0.6144, 0.875, 0.2255], ["P", 0.8856, 0.625, 0.2255], ["Ga", 0.0, 0.25, 0.1804], ["In", 0.25, 0.0, 0.1804], ["Ga", 0.0, 0.75, 0.1804], ["In", 0.25, 0.5, 0.1804], ["Ga", 0.5, 0.25, 0.1804], ["In", 0.75, 0.0, 0.1804], ["Ga", 0.5, 0.75, 0.1804], ["In", 0.75, 0.5, 0.1804], ["P", 0.1144, 0.125, 0.1353], ["P", 0.3856, 0.375, 0.1353], ["P", 0.1144, 0.625, 0.1353], ["P", 0.3856, 0.875, 0.1353], ["P", 0.6144, 0.125, 0.1353], ["P", 0.8856, 0.375, 0.1353], ["P", 0.6144, 0.625, 0.1353], ["P", 0.8856, 0.875, 0.1353], ["Ga", 0.9953, 0.0019, 0.0915], ["In", 0.2544, 0.2484, 0.0894], ["Ga", 0.0013, 0.4998, 0.0916], ["In", 0.2532, 0.7474, 0.0899], ["Ga", 0.5039, 0.0039, 0.0869], ["In", 0.7517, 0.2439, 0.0876], ["Ga", 0.5065, 0.4966, 0.0892], ["In", 0.7478, 0.7505, 0.0887], ["P", 0.1169, 0.3785, 0.0462], ["P", 0.3917, 0.1355, 0.0408], ["P", 0.1166, 0.8846, 0.0499], ["P", 0.3836, 0.6126, 0.045], ["P", 0.6302, 0.3822, 0.0424], ["P", 0.8751, 0.1024, 0.0413], ["P", 0.6266, 0.8815, 0.0393], ["P", 0.887, 0.6184, 0.0457], ["Ga", 0.0005, 0.2382, 0.0098], ["In", 0.2414, 0.0128, 0.0021], ["Ga", 0.0184, 0.7402, 0.0094], ["In", 0.2392, 0.4977, 0.9927], ["Ga", 0.5079, 0.2732, 0.9954], ["In", 0.7887, 0.9535, 0.9786], ["Ga", 0.4776, 0.7691, 0.0085], ["In", 0.7854, 0.4818, 0.9923], ["O", 0.0742, 0.3761, 0.7758], ["Hf", 0.8143, 0.3899, 0.5478], ["O", 0.663, 0.7642, 0.5242], ["Ga", 0.7197, 0.5507, 0.884], ["O", 0.9959, 0.2456, 0.7087], ["O", 0.8019, 0.3966, 0.8872], ["Hf", 0.5395, 0.8342, 0.8952], ["Hf", 0.7788, 0.6322, 0.6552], ["O", 0.0859, 0.7641, 0.9028], ["O", 0.9172, 0.6753, 0.6168], ["O", 0.2255, 0.8894, 0.8183], ["O", 0.3343, 0.935, 0.708], ["O", 0.3497, 0.8153, 0.8854], ["O", 0.406, 0.9113, 0.476], ["O", 0.52, 0.3376, 0.6837], ["O", 0.8813, 0.5418, 0.8081], ["O", 0.4185, 0.1213, 0.5247], ["O", 0.8741, 0.2319, 0.8297], ["O", 0.7423, 0.1298, 0.8834], ["Hf", 0.9163, 0.0959, 0.872], ["O", 0.6635, 0.0556, 0.6687], ["O", 0.5895, 0.1679, 0.9642], ["O", 0.3792, 0.5728, 0.6693], ["O", 0.302, 0.934, 0.5794], ["Hf", 0.4861, 0.5403, 0.9317], ["O", 0.4453, 0.6234, 0.7961], ["O", 0.9074, 0.3351, 0.9738], ["O", 0.0627, 0.7477, 0.6783], ["O", 0.0919, 0.0105, 0.8677], ["O", 0.3772, 0.3874, 0.4774], ["Hf", 0.3861, 0.2564, 0.8571], ["O", 0.892, 0.484, 0.658], ["Hf", 0.7467, 0.5226, 0.7685], ["Ga", 0.5035, 0.5094, 0.8294], ["O", 0.3052, 0.13, 0.8214], ["O", 0.5547, 0.2044, 0.5915], ["Hf", 0.973, 0.8567, 0.6341], ["O", 0.3454, 0.8519, 0.9887], ["O", 0.2813, 0.7604, 0.6406], ["O", 0.7119, 0.2593, 0.5193], ["O", 0.4769, 0.8898, 0.6398], ["O", 0.4239, 0.6906, 0.5767], ["O", 0.6164, 0.9928, 0.5705], ["Hf", 0.0559, 0.9304, 0.8051], ["O", 0.4655, 0.0033, 0.8877], ["O", 0.2917, 0.1619, 0.9042], ["O", 0.6487, 0.8561, 0.8475], ["Hf", 0.5934, 0.3612, 0.62], ["Ga", 0.5168, 0.5136, 0.6953], ["O", 0.4876, 0.7161, 0.9503], ["Ga", 0.5819, 0.1395, 0.5337], ["O", 0.3785, 0.1106, 0.6503], ["O", 0.4719, 0.3458, 0.8085], ["O", 0.6483, 0.7266, 0.6103], ["O", 0.0184, 0.2297, 0.898], ["Hf", 0.3081, 0.9942, 0.517], ["O", 0.042, 0.5781, 0.7371], ["Ga", 0.015, 0.5412, 0.6174], ["O", 0.5519, 0.2344, 0.8776], ["Hf", 0.4793, 0.7166, 0.639], ["Hf", 0.0235, 0.577, 0.5251], ["O", 0.1205, 0.5837, 0.4721], ["O", 0.0489, 0.1197, 0.7857], ["Hf", 0.9558, 0.7457, 0.732], ["O", 0.4799, 0.1203, 0.7379], ["O", 0.8439, 0.3897, 0.7406], ["Hf", 0.0499, 0.5486, 0.8013], ["O", 0.2494, 0.6912, 0.7423], ["O", 0.824, 0.6815, 0.8753], ["Hf", 0.3073, 0.7336, 0.7975], ["O", 0.9219, 0.5524, 0.9445], ["O", 0.9351, 0.8241, 0.9677], ["O", 0.3366, 0.2989, 0.7428], ["O", 0.6887, 0.253, 0.7821], ["O", 0.4444, 0.8444, 0.7826], ["Ga", 0.4623, 0.959, 0.7404], ["O", 0.0137, 0.7429, 0.7978], ["Hf", 0.5456, 0.0537, 0.6258], ["Ga", 0.3467, 0.1682, 0.7041], ["O", 0.299, 0.5864, 0.9285], ["O", 0.8527, 0.8884, 0.5834], ["O", 0.1579, 0.3903, 0.9321], ["Hf", 0.5774, 0.6057, 0.547], ["Hf", 0.9578, 0.3933, 0.9159], ["O", 0.0419, 0.5185, 0.8727], ["Hf", 0.527, 0.2936, 0.7503], ["O", 0.0459, 0.9131, 0.741], ["O", 0.1233, 0.1586, 0.9798], ["Hf", 0.7904, 0.7955, 0.822], ["O", 0.1211, 0.498, 0.662], ["Hf", 0.2806, 0.9906, 0.872], ["O", 0.9133, 0.0177, 0.9294], ["Ga", 0.6995, 0.8519, 0.5711], ["Hf", 0.2135, 0.6406, 0.6844], ["Hf", 0.7638, 0.9556, 0.7066], ["O", 0.1503, 0.6729, 0.9826], ["O", 0.1214, 0.9833, 0.656], ["O", 0.1868, 0.0888, 0.4809], ["O", 0.9749, 0.4492, 0.5712], ["Hf", 0.1936, 0.2374, 0.7807], ["O", 0.5708, 0.5801, 0.4838], ["O", 0.6331, 0.5247, 0.6522], ["Ga", 0.9668, 0.6566, 0.9037], ["O", 0.1998, 0.1342, 0.7247], ["Ga", 0.5618, 0.746, 0.7572], ["O", 0.8269, 0.8447, 0.7605], ["O", 0.7395, 0.5397, 0.5495], ["O", 0.2302, 0.3439, 0.8412], ["O", 0.5233, 0.4616, 0.5771], ["Ga", 0.0341, 0.9088, 0.9262], ["O", 0.2146, 0.6006, 0.8295], ["O", 0.1973, 0.9415, 0.9365], ["O", 0.4268, 0.4038, 0.9692], ["O", 0.9303, 0.7164, 0.5165], ["O", 0.6637, 0.4666, 0.8324], ["O", 0.9268, 0.4485, 0.492], ["O", 0.6103, 0.8961, 0.7328], ["Hf", 0.2643, 0.7642, 0.9414], ["O", 0.6198, 0.0816, 0.4779], ["O", 0.1382, 0.611, 0.5749], ["O", 0.4122, 0.4488, 0.878], ["O", 0.2298, 0.8033, 0.5121], ["O", 0.6457, 0.9326, 0.9336], ["Hf", 0.7042, 0.2822, 0.847], ["O", 0.8964, 0.941, 0.8368], ["O", 0.0807, 0.8436, 0.582], ["O", 0.663, 0.5179, 0.9414], ["Ga", 0.1594, 0.2217, 0.9282], ["Ga", 0.9632, 0.8606, 0.5393], ["O", 0.8151, 0.6195, 0.7203], ["O", 0.7561, 0.3401, 0.6034], ["Hf", 0.9916, 0.4238, 0.7045], ["Hf", 0.2261, 0.4867, 0.8793], ["O", 0.5488, 0.6845, 0.7027], ["Hf", 0.2907, 0.9476, 0.648], ["O", 0.5625, 0.6287, 0.8784], ["O", 0.85, 0.0797, 0.7401], ["Hf", 0.8846, 0.2304, 0.7662], ["O", 0.9088, 0.001, 0.6668], ["O", 0.9626, 0.9797, 0.503], ["O", 0.6804, 0.6807, 0.7895], ["Hf", 0.2454, 0.7558, 0.5718], ["Ga", 0.5961, 0.0942, 0.9132], ["O", 0.8286, 0.802, 0.677], ["Hf", 0.0367, 0.0647, 0.7065], ["O", 0.5843, 0.4681, 0.7471]]}, "structure_after_r2scan": {"lattice_angstrom": [[11.355, 0.0, 0.0], [0.0, 11.355, 0.0], [0.0, 0.0, 31.471]], "sites_fractional": [["Ga", 0.0368, 0.0225, 0.4547], ["In", 0.3007, 0.2431, 0.4606], ["Ga", 0.0063, 0.4911, 0.4403], ["In", 0.2336, 0.7324, 0.4515], ["Ga", 0.5132, 0.9918, 0.4438], ["In", 0.7267, 0.2176, 0.4533], ["Ga", 0.4818, 0.4841, 0.4476], ["In", 0.7317, 0.7168, 0.4663], ["P", 0.1278, 0.3525, 0.4092], ["P", 0.3958, 0.1232, 0.4025], ["P", 0.1118, 0.8728, 0.4074], ["P", 0.3813, 0.6268, 0.4056], ["P", 0.6152, 0.3661, 0.4068], ["P", 0.8957, 0.1305, 0.4106], ["P", 0.6302, 0.8553, 0.4081], ["P", 0.877, 0.6271, 0.4082], ["Ga", 0.0019, 0.2513, 0.3614], ["In", 0.2492, 0.9983, 0.362], ["Ga", 0.9954, 0.7512, 0.3617], ["In", 0.2459, 0.4948, 0.3624], ["Ga", 0.5019, 0.2512, 0.3592], ["In", 0.756, 0.9988, 0.3641], ["Ga", 0.5013, 0.7501, 0.3614], ["In", 0.7475, 0.4974, 0.3619], ["P", 0.1144, 0.125, 0.3157], ["P", 0.3856, 0.375, 0.3157], ["P", 0.1144, 0.625, 0.3157], ["P", 0.3856, 0.875, 0.3157], ["P", 0.6144, 0.125, 0.3157], ["P", 0.8856, 0.375, 0.3157], ["P", 0.6144, 0.625, 0.3157], ["P", 0.8856, 0.875, 0.3157], ["Ga", 0.0, 0.0, 0.2706], ["In", 0.25, 0.25, 0.2706], ["Ga", 0.0, 0.5, 0.2706], ["In", 0.25, 0.75, 0.2706], ["Ga", 0.5, 0.0, 0.2706], ["In", 0.75, 0.25, 0.2706], ["Ga", 0.5, 0.5, 0.2706], ["In", 0.75, 0.75, 0.2706], ["P", 0.1144, 0.375, 0.2255], ["P", 0.3856, 0.125, 0.2255], ["P", 0.1144, 0.875, 0.2255], ["P", 0.3856, 0.625, 0.2255], ["P", 0.6144, 0.375, 0.2255], ["P", 0.8856, 0.125, 0.2255], ["P", 0.6144, 0.875, 0.2255], ["P", 0.8856, 0.625, 0.2255], ["Ga", 0.0, 0.25, 0.1804], ["In", 0.25, 0.0, 0.1804], ["Ga", 0.0, 0.75, 0.1804], ["In", 0.25, 0.5, 0.1804], ["Ga", 0.5, 0.25, 0.1804], ["In", 0.75, 0.0, 0.1804], ["Ga", 0.5, 0.75, 0.1804], ["In", 0.75, 0.5, 0.1804], ["P", 0.1144, 0.125, 0.1353], ["P", 0.3856, 0.375, 0.1353], ["P", 0.1144, 0.625, 0.1353], ["P", 0.3856, 0.875, 0.1353], ["P", 0.6144, 0.125, 0.1353], ["P", 0.8856, 0.375, 0.1353], ["P", 0.6144, 0.625, 0.1353], ["P", 0.8856, 0.875, 0.1353], ["Ga", 0.9931, 0.0042, 0.0915], ["In", 0.2507, 0.2514, 0.0893], ["Ga", 0.9983, 0.5019, 0.0921], ["In", 0.2514, 0.7502, 0.09], ["Ga", 0.4997, 0.0069, 0.0872], ["In", 0.7478, 0.2482, 0.0881], ["Ga", 0.5024, 0.5011, 0.0891], ["In", 0.7435, 0.7542, 0.0889], ["P", 0.1132, 0.3835, 0.046], ["P", 0.3867, 0.1381, 0.04], ["P", 0.1148, 0.8875, 0.0497], ["P", 0.3803, 0.619, 0.043], ["P", 0.6239, 0.3859, 0.043], ["P", 0.8712, 0.1077, 0.0417], ["P", 0.6178, 0.8845, 0.0392], ["P", 0.881, 0.6189, 0.0468], ["Ga", 0.9939, 0.2458, 0.0101], ["In", 0.234, 0.0187, 0.0004], ["Ga", 0.0103, 0.7428, 0.0118], ["In", 0.2337, 0.5051, 0.9928], ["Ga", 0.4989, 0.281, 0.9963], ["In", 0.771, 0.9678, 0.9815], ["Ga", 0.4693, 0.7763, 0.0047], ["In", 0.7776, 0.4851, 0.9929], ["O", 0.068, 0.3969, 0.7746], ["Hf", 0.8012, 0.3995, 0.5461], ["O", 0.6511, 0.7775, 0.5225], ["Ga", 0.7103, 0.5522, 0.8859], ["O", 0.9749, 0.2651, 0.7059], ["O", 0.7913, 0.4005, 0.8861], ["Hf", 0.5263, 0.8538, 0.897], ["Hf", 0.7604, 0.6471, 0.6538], ["O", 0.0638, 0.7741, 0.9037], ["O", 0.9011, 0.689, 0.616], ["O", 0.2221, 0.9044, 0.8149], ["O", 0.3136, 0.9455, 0.7067], ["O", 0.3359, 0.8302, 0.8852], ["O", 0.4005, 0.9145, 0.4747], ["O", 0.4821, 0.3413, 0.6801], ["O", 0.8667, 0.6174, 0.8015], ["O", 0.4026, 0.139, 0.5168], ["O", 0.8673, 0.2349, 0.8285], ["O", 0.7314, 0.1351, 0.8802], ["Hf", 0.9066, 0.0974, 0.8711], ["O", 0.6573, 0.0746, 0.6641], ["O", 0.5846, 0.1819, 0.9639], ["O", 0.3662, 0.5896, 0.6672], ["O", 0.2888, 0.9468, 0.5775], ["Hf", 0.4764, 0.5465, 0.9327], ["O", 0.4201, 0.6207, 0.8008], ["O", 0.8994, 0.3407, 0.9738], ["O", 0.0495, 0.7647, 0.6766], ["O", 0.0865, 0.0354, 0.8596], ["O", 0.3788, 0.3961, 0.4774], ["Hf", 0.3776, 0.2655, 0.858], ["O", 0.8743, 0.4972, 0.6568], ["Hf", 0.7305, 0.5445, 0.7673], ["Ga", 0.4988, 0.5158, 0.8315], ["O", 0.3011, 0.1441, 0.8191], ["O", 0.5364, 0.2161, 0.5871], ["Hf", 0.9597, 0.8755, 0.6331], ["O", 0.3365, 0.8569, 0.9829], ["O", 0.2674, 0.7763, 0.6389], ["O", 0.7007, 0.2686, 0.5169], ["O", 0.4639, 0.9057, 0.638], ["O", 0.4088, 0.7046, 0.574], ["O", 0.5984, 0.0032, 0.5678], ["Hf", 0.0515, 0.9441, 0.8012], ["O", 0.4549, 0.0196, 0.8861], ["O", 0.2789, 0.1728, 0.903], ["O", 0.6383, 0.8545, 0.8499], ["Hf", 0.5744, 0.3728, 0.6166], ["Ga", 0.5008, 0.5265, 0.6924], ["O", 0.498, 0.7247, 0.9479], ["Ga", 0.5678, 0.1517, 0.5304], ["O", 0.3694, 0.1254, 0.6472], ["O", 0.475, 0.3535, 0.8106], ["O", 0.6325, 0.7366, 0.6082], ["O", 0.0043, 0.2331, 0.899], ["Hf", 0.2992, 0.9973, 0.5144], ["O", 0.0301, 0.595, 0.7344], ["Ga", 0.9985, 0.5553, 0.6162], ["O", 0.5455, 0.2468, 0.8778], ["Hf", 0.4615, 0.7328, 0.6359], ["Hf", 0.0068, 0.5879, 0.5237], ["O", 0.1128, 0.5919, 0.4733], ["O", 0.0469, 0.1381, 0.7767], ["Hf", 0.9422, 0.7611, 0.731], ["O", 0.4628, 0.1412, 0.7342], ["O", 0.8416, 0.4144, 0.7474], ["Hf", 0.0385, 0.5716, 0.7994], ["O", 0.2438, 0.6945, 0.7404], ["O", 0.8078, 0.6862, 0.8777], ["Hf", 0.2998, 0.7415, 0.7956], ["O", 0.912, 0.5561, 0.9443], ["O", 0.9187, 0.8338, 0.974], ["O", 0.3313, 0.3269, 0.7458], ["O", 0.6812, 0.261, 0.7798], ["O", 0.4341, 0.8515, 0.7765], ["Ga", 0.4407, 0.9809, 0.738], ["O", 0.0304, 0.7637, 0.7916], ["Hf", 0.5341, 0.0675, 0.6234], ["Ga", 0.3472, 0.2189, 0.6961], ["O", 0.2914, 0.6018, 0.9253], ["O", 0.8373, 0.9027, 0.582], ["O", 0.1456, 0.4003, 0.929], ["Hf", 0.5661, 0.6196, 0.5439], ["Hf", 0.9478, 0.3979, 0.9157], ["O", 0.0235, 0.5243, 0.8693], ["Hf", 0.5187, 0.3063, 0.7518], ["O", 0.0277, 0.9333, 0.737], ["O", 0.1169, 0.1677, 0.9799], ["Hf", 0.7789, 0.7958, 0.8213], ["O", 0.1064, 0.5131, 0.6602], ["Hf", 0.2669, 0.0041, 0.8684], ["O", 0.8965, 0.0207, 0.9284], ["Ga", 0.6845, 0.8645, 0.5695], ["Hf", 0.197, 0.6565, 0.6829], ["Hf", 0.7553, 0.977, 0.7037], ["O", 0.1378, 0.6766, 0.9812], ["O", 0.1089, 0.9985, 0.6528], ["O", 0.1779, 0.0873, 0.4796], ["O", 0.9594, 0.4616, 0.5705], ["Hf", 0.1898, 0.2599, 0.7782], ["O", 0.5682, 0.5894, 0.4818], ["O", 0.6222, 0.525, 0.6517], ["Ga", 0.9528, 0.6583, 0.9026], ["O", 0.1951, 0.1763, 0.7145], ["Ga", 0.5601, 0.7763, 0.7487], ["O", 0.8118, 0.8545, 0.7599], ["O", 0.7283, 0.551, 0.5463], ["O", 0.225, 0.3561, 0.838], ["O", 0.5092, 0.4767, 0.5748], ["Ga", 0.0112, 0.9101, 0.9334], ["O", 0.1938, 0.6164, 0.8294], ["O", 0.1729, 0.9517, 0.9355], ["O", 0.4139, 0.4117, 0.9704], ["O", 0.9091, 0.7276, 0.5124], ["O", 0.6658, 0.4765, 0.8278], ["O", 0.9183, 0.4559, 0.4909], ["O", 0.5948, 0.9264, 0.728], ["Hf", 0.2404, 0.7738, 0.9385], ["O", 0.6131, 0.0856, 0.477], ["O", 0.1202, 0.6258, 0.5735], ["O", 0.3966, 0.4489, 0.8802], ["O", 0.2195, 0.8137, 0.5108], ["O", 0.6328, 0.9505, 0.9343], ["Hf", 0.6956, 0.2882, 0.8448], ["O", 0.8917, 0.9413, 0.835], ["O", 0.0643, 0.8574, 0.5798], ["O", 0.653, 0.5183, 0.9428], ["Ga", 0.1473, 0.2304, 0.9279], ["Ga", 0.9462, 0.8712, 0.5377], ["O", 0.7989, 0.6355, 0.7172], ["O", 0.737, 0.3515, 0.6007], ["Hf", 0.9753, 0.4417, 0.7031], ["Hf", 0.2158, 0.4967, 0.877], ["O", 0.5464, 0.6991, 0.697], ["Hf", 0.2789, 0.9671, 0.6468], ["O", 0.5535, 0.6144, 0.8776], ["O", 0.8372, 0.0961, 0.739], ["Hf", 0.8779, 0.2438, 0.7653], ["O", 0.8997, 0.0228, 0.665], ["O", 0.9462, 0.985, 0.4993], ["O", 0.6538, 0.6986, 0.786], ["Hf", 0.2299, 0.769, 0.5709], ["Ga", 0.5884, 0.1091, 0.9128], ["O", 0.8148, 0.8213, 0.6748], ["Hf", 0.0323, 0.0872, 0.704], ["O", 0.5753, 0.4769, 0.7416]]}, "definitions": "The barrier for holes is the channel's valence edge less the insulator's, and that for electrons is the insulator's conduction edge less the channel's. By our own rule, the glass's valence edge passes over one filled level for every 20 anions, which in oxides usually puts it 0.2 to 0.7 eV under the highest, and with nitrogen can put it further. Its conduction edge passes over up to as many empty levels that are spread over fewer than ten atoms.", "run_times": ["r²SCAN and HSE06 on the channel's crystal in our DFT code (8 atoms): 85 s on 16 vCPUs (Intel Xeon).", "melt, quench and vibrations of the glass with PET-MAD, 6 runs (114 atoms): 1,248 to 3,515 s each on 4 vCPUs (AMD EPYC, Intel Xeon).", "r²SCAN relaxation of the glass in our DFT code, 6 runs (114 atoms): 141 to 385 s each on 16 vCPUs (AMD EPYC).", "levels of the glass in our DFT code, once with HSE06 and twice with dielectric-dependent PBE0, 6 runs (114 atoms): 635 to 1,113 s each on 16 vCPUs (AMD EPYC, Intel Xeon).", "melt and quench of the insulator on the channel with PET-MAD, 10 runs (234 atoms): 685 to 1,443 s each on 16 vCPUs (AMD EPYC, Intel Xeon).", "r²SCAN relaxation of the stack in our DFT code, 10 runs (234 atoms): 207 to 886 s each on 16 vCPUs (AMD EPYC, Intel Xeon)."]}